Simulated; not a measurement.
{"formula": "Na5NpO6", "space_group": "C2/m", "property": "lattice thermal conductivity", "of": {"temperature_K": 600}, "method": {"name": "the phonons' Boltzmann equation with three-phonon, four-phonon and isotope scattering, and wave-like tunnelling between branches, on forces from r²SCAN", "program": "The DFT code, phono3py 4.13 and FourPhonon 1.3, with our own scripts for the force constants", "known_error": "In our tests near 300 K, some in PBEsol, crystals that were too anharmonic for this method or had imaginary modes came out at 0.3 to 4 times the measured value."}, "notes": ["An element's sites are numbered in the order in which the structure lists them.", "Np is taken as one isotope, and the defects that radioactive decay leaves in a real crystal, which lower its conductivity, are left out.", "Wavevectors q are in the reciprocal axes of the conventional cell.", "The vibrations are calculated without spin–orbit coupling, which can shift them with such heavy atoms.", "We haven't tested the vibrations of any compound of Np, Pu, Am or Cm against measurement.", "The remaining notes are on the crystal's structure and ground state.", "Where empty 5f levels set the gap, that in r²SCAN can be far narrower than a hybrid functional's, and we haven't tested it against measurement.", "With spin–orbit coupling a gap in r²SCAN is usually too narrow, so it needn't be nearer the real one than the gap without."], "caution": "Some of these results are doubtful; see the notes after them.", "values": {"conductivity_W_per_m_K": null}, "structure": {"cell": {"a": 5.783, "b": 9.939, "c": 5.712, "beta": 110.32}, "sites": [["Na", "2a", 0, 0, 0], ["Na", "4g", 0, 0.3238, 0], ["Na", "4h", 0, 0.1667, 0.5], ["Np", "2d", 0, 0.5, 0.5], ["O", "4i", 0.2887, 0, 0.712], ["O", "8j", 0.2187, 0.3552, 0.7238]], "relaxed_in": "r²SCAN", "starting_structure": "a measured one from the Crystallography Open Database"}, "ground_state": {"method": "r²SCAN", "program": "dft", "energy_above_hull_meV_per_atom": 0, "magnetic_order": "none"}, "notes_on_the_results": {"notes": ["The conductivity isn't settled, since at 600 K the calculated widths of its phonons are on average 10.7% of their frequencies, and we trust this perturbation theory only up to 8%. Without four-phonon scattering, whose calculated rates are unsure once they are so high, the mean width would be 4.6%. The fitted force constants give no imaginary phonon.", "The solution itself came to 1.49 W/(m K), as a mean over directions. That and the figures below may be far off, and count as no values. In our tests, crystals that were too anharmonic mostly came out at 0.4 to 0.9 times their measured conductivities, but CuI at 4 times. The force constants were fitted to the forces in 118 randomly displaced supercells, with Born charges found by perturbation theory with r²SCAN.", "By direction, the solution came to 1.53 W/(m K) along a, 1.42 along b and 1.45 along c, and its principal values are 1.42, 1.42 and 1.63. The lowest lies 22° from c.", "The heat capacity is 3.07 MJ/(m³ K). In displacements as large as classical thermal motion's, the cubic forces are 25% of the harmonic ones. The strongest bonds set that figure, which says little of a loosely held atom. Over all the modes, most of which carry little heat, the phonons' widths are on average 10.7% of their frequencies, and would be 4.6% without four-phonon scattering. Four-phonon collisions make 26% of the scattering of those that carry the heat.", "Half of the heat is carried by phonons below 81 cm⁻¹, and nine tenths below 544, in a spectrum that reaches 687. Half is carried by free paths of over 2.6 nm, in modes that hold 1.7% of the heat capacity. Half is carried by phonons that are faster than 2.8 km/s, and half by those that live longer than 1.1 ps. These medians follow whichever modes still carry the heat, so more scattering can raise them.", "By frequency, in steps of 100 cm⁻¹ from zero, the shares of the heat are 58, 7, 6, 2, 15 and 9%, with 4% above 600. By branch, counted from the lowest at each wavevector, the first 6 carry 8, 32, 14, 5, 1 and 1%, and the other 30 together 39%.", "These are the 8 modes with the largest shares of the heat on this mesh of 810 wavevectors, each with its number of equivalent wavevectors, its frequency, speed and lifetime, and their joint share: branch 2 at q = (0, 1/5, 1/9), ×4, 30 cm⁻¹, 3.1 km/s, 23 ps, 4.2%; branch 2 at q = (0, 1/5, 0), ×2, 19 cm⁻¹, 2.9 km/s, 38 ps, 3.7%; branch 2 at q = (1/9, 0, −1/9), ×2, 23 cm⁻¹, 2.9 km/s, 35 ps, 3.4%; branch 2 at q = (1/9, 1/5, 0), ×4, 29 cm⁻¹, 3.0 km/s, 18 ps, 3.3%; branch 1 at q = (1/9, 0, −1/9), ×2, 22 cm⁻¹, 2.8 km/s, 21 ps, 1.9%; branch 3 at q = (0, 1/5, 0), ×2, 33 cm⁻¹, 4.8 km/s, 7.1 ps, 1.9%; branch 3 at q = (1/9, 0, 0), ×2, 35 cm⁻¹, 5.0 km/s, 5.7 ps, 1.6%; branch 2 at q = (1/9, 1/5, −2/9), ×4, 44 cm⁻¹, 3.0 km/s, 10 ps, 1.4%. The modes nearest Γ also stand for the longer waves that the mesh misses, so their shares, and those of the lowest frequencies, depend on the mesh. The four-phonon rates are sampled at random, so the lifetime and share of a mode that is scattered mostly that way can be far off.", "It would be 50% higher without four-phonon scattering, the same with one isotope of each element, and the same by relaxation times, which treat every collision as resisting the flow. Tunnelling between modes gives 28% of it, or 0.42 W/(m K), which is left out of the shares of the heat above. Our own correction for the longest sound waves, which phono3py's mesh samples poorly, gives 8% of the conductivity. In grains of 100 nm, whose walls scatter every phonon, it is 1.34 W/(m K), or 90% as much. That includes 0.42 W/(m K) of tunnelling, which was calculated again with the walls' scattering added to the modes' widths. Of the heat in those grains, tunnelling aside, half is carried below 95 cm⁻¹ and nine tenths below 554, and the lowest three branches carry 47%. With tunnelling, the conductivity within such a grain is 1.38 W/(m K) along a, 1.24 along b and 1.32 along c. Tunnelling isn't calculated again for the mean values without four-phonon scattering and with one isotope of each element, but is held at 0.42 W/(m K).", "By the fitted force constants, the lowest optical mode at Γ is 59 cm⁻¹, with 90% of its kinetic energy on Na (83% on Na1); and the lowest mode of the waves that double the cell, at q = (0, 0, 1/2), is 56 cm⁻¹, with 97% of its kinetic energy on Na (80% on Na1 and 16% on Na2). A mode can be low because its atoms are heavy, so these shares needn't show which atom is held most loosely.", "At 600 K its phonons are strongly damped. Heat then also shifts their frequencies, which is left out, and can change the value by a third or more.", "A separate calculation of its harmonic spectrum, by frozen waves, found no imaginary mode at its own wavevectors."]}, "run_times": {"this_property": ["Drawing of randomly displaced supercells: 2 s on 4 vCPUs (AMD EPYC).", "r²SCAN single point, 92 runs: from 14 s (36 atoms, 18 k-points) to 58 s (60 atoms, 16 k-points) on 16 vCPUs, summing to 45 min.", "r²SCAN single point, 30 runs: from 30 s (36 atoms, 9 k-points) to 67 s (48 atoms, 9 k-points) on 4 vCPUs (AMD EPYC), summing to 25 min.", "r²SCAN DFPT permittivity and Born charges with their ground state (12 atoms, 180 k-points, 6×6×6 k-mesh for the field's response in a reduced basis, 1,440-point k-mesh for the sum of the electric susceptibility): 2.8 min on 16 vCPUs (AMD EPYC).", "phono3py and FourPhonon, phonon Boltzmann transport with three-phonon scattering and randomly sampled four-phonon processes, after a fit of force constants to given forces (12 atoms, 810 three-phonon q-points): 7.2 min on 16 vCPUs (AMD EPYC).", "Together these used 16 vCPU-hours."]}}